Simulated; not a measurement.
{"formula": "Y3ZrSb4", "space_group": "Cmmm", "property": "Bader charges", "method": {"name": "r²SCAN+rVV10, with Bader's analysis of the density", "program": "our DFT code", "known_error": "In our tests on over 100 crystals, our DFT code's and VASP's mean charges of an element differed by 0.01 e in the median, and by about 0.3 e at most, in perchlorates, where our DFT code's match a calculation with all the electrons."}, "notes": ["A Bader charge is not an oxidation state: in a salt it's usually smaller, and in an alloy it also counts how the atoms share the space.", "Our own script averages the atoms' charges, and gives any maximum of the density on a bond between two like atoms of a non-metal or metalloid to those atoms.", "Electrons between the atoms, as in an electride, count as an atom's unless the density has a maximum there.", "The values leave out spin–orbit coupling."], "values": {"mean_charges_e": {"Y": 1.7, "Zr": 1.59, "Sb": -1.67}, "mean_basin_volumes_Å3": {"Y": 16.6, "Zr": 16.9, "Sb": 39.5}}, "structure": {"cell": {"a": 8.618, "b": 12.156, "c": 4.288}, "sites": [["Y", "2a", 0, 0, 0], ["Y", "4f", 0.25, 0.25, 0.5], ["Zr", "2b", 0.5, 0, 0], ["Sb", "4h", 0.26, 0, 0.5], ["Sb", "4i", 0, 0.2552, 0]], "relaxed_in": "r²SCAN+rVV10", "starting_structure": "a calculated one from the Alexandria database"}, "ground_state": {"method": "r²SCAN+rVV10", "program": "our DFT code", "energy_above_hull_meV_per_atom": 36, "magnetic_order": "none"}, "run_times": {"this_property": ["Our DFT code, r²SCAN+rVV10 single point with Bader charges (8 atoms, 384 k-points): 26 s on 4 vCPUs (AMD EPYC)."]}}